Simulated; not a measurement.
{"formula": "Ba2TiSi2O8", "space_group": "P4bm", "property": "Seebeck coefficient against doping and temperature", "of": {"carriers": "holes"}, "method": {"name": "Boltzmann equation at a constant relaxation time, on HSE06's bands with spin–orbit coupling, as our own script fitted them to its levels and r²SCAN's", "program": "The DFT code and BoltzTraP2 26.3.1", "known_error": "In our only tests with gaps over 1 eV in r²SCAN, on three oxides and TiCoSb, whose gaps reach 2.2 eV, it fell short of all 14 measured coefficients, typically by a third. Our checks add no k-points between the lines that a note describes, so a value can occasionally be off by several times what they show, above all where many bands cross near an edge, as in a supercell."}, "notes": ["Each mass is that of one parabolic band with as many holes and the same conductivity or Seebeck coefficient.", "The values without an axis are for grains of all orientations side by side.", "While one sign of carrier conducts, the coefficient depends on how the relaxation time changes with energy, and not on its length. The second set of values has scattering in proportion to the density of states, which in doped crystals missed measurements by more, nearly always falling short, and sometimes had the wrong sign.", "Doping only moves the Fermi level in the static crystal's bands, which is crude at 10²¹ per cm³. Phonon drag and polarons are left out, and whether the crystal can be so doped or so heated isn't calculated.", "The remaining notes are on the crystal's structure and ground state.", "In a wide-gap oxide of Ti, V, Nb, Ta, Mo or W, the gap in r²SCAN is typically 0 to 15% below the measured edge of absorption, by our tests."], "caution": "Some of these results are doubtful; see the notes after them.", "values": {"net_doping_per_cm3": [1e+18, 1e+19, 1e+20, 1e+21], "seebeck_coefficient_microvolt_per_K": {"300 K": [756, 558, 359, 160], "600 K": [802, 604, 405, 205], "900 K": [829, 630, 432, 232]}, "seebeck_coefficient_with_scattering_by_density_of_states_microvolt_per_K": {"300 K": [739, 541, 344, 158], "600 K": [800, 602, 403, 205], "900 K": [825, 627, 428, 228]}, "seebeck_coefficient_by_axis_microvolt_per_K": {"a": {"300 K": [757, 558, 360, 160], "600 K": [797, 598, 400, 198], "900 K": [817, 619, 420, 219]}, "c": {"300 K": [740, 542, 345, 167], "600 K": [918, 720, 522, 336], "900 K": [955, 756, 558, 359]}}, "conductivity_over_relaxation_time_1e18_per_ohm_m_s": {"300 K": [0.008, 0.08, 0.79, 7.1], "600 K": [0.0056, 0.056, 0.55, 5.1], "900 K": [0.0042, 0.042, 0.42, 4.0]}, "conductivity_over_relaxation_time_by_axis_1e18_per_ohm_m_s": {"a": {"300 K": [0.012, 0.12, 1.1, 10], "600 K": [0.008, 0.08, 0.79, 7.3], "900 K": [0.0058, 0.058, 0.58, 5.4]}, "c": {"300 K": [0.00072, 0.0072, 0.07, 0.55], "600 K": [0.00076, 0.0076, 0.076, 0.78], "900 K": [0.001, 0.01, 0.1, 1.1]}}, "fermi_level_below_the_valence_band_top_eV": {"300 K": [-0.17, -0.12, -0.05, 0.01], "600 K": [-0.4, -0.28, -0.16, -0.03], "900 K": [-0.63, -0.46, -0.28, -0.09]}, "conductivity_mass_in_electron_masses": {"300 K": [3.5, 3.5, 3.6, 4.0], "600 K": [5.1, 5.1, 5.1, 5.5], "900 K": [6.7, 6.7, 6.7, 7.1]}, "seebeck_mass_in_electron_masses": {"300 K": [7.7, 7.6, 7.6, 6.7], "600 K": [5.5, 5.5, 5.4, 5.0], "900 K": [4.5, 4.5, 4.4, 4.2]}, "highest_power_factor_over_relaxation_time_1e10_W_per_m_K2_s": {"300 K": 19, "600 K": 22, "900 K": 21}, "doping_at_that_power_factor_per_cm3": {"300 K": 7e+20, "600 K": 1e+21, "900 K": 1e+21}, "seebeck_coefficient_at_that_power_factor_microvolt_per_K": {"300 K": 190, "600 K": 205, "900 K": 232}, "gap_of_these_bands_eV": 5.85}, "structure": {"cell": {"a": 8.552, "c": 5.214}, "sites": [["Ba", "4c", 0.1731, 0.6731, 0], ["Ti", "2a", 0, 0, 0.4596], ["Si", "4c", 0.3719, 0.8719, 0.4831], ["O", "2a", 0, 0, 0.7833], ["O", "2b", 0.5, 0, 0.3673], ["O", "4c", 0.3736, 0.8736, 0.7884], ["O", "8d", 0.0772, 0.2073, 0.3518]], "relaxed_in": "r²SCAN", "starting_structure": "a measured one from the Crystallography Open Database"}, "ground_state": {"method": "r²SCAN", "program": "dft", "energy_above_hull_meV_per_atom": 0, "magnetic_order": "none"}, "notes_on_the_results": {"notes": ["The bands are r²SCAN's, corrected by a fit to HSE06's own levels at 36 k-points. Near the edges the fit misses a point that is left out of it by about 3 meV, on average.", "The bands have a gap of 5.85 eV, against a gap of 4.39 eV in r²SCAN with spin–orbit coupling.", "Within 0.3 eV of their top, the valence bands have maxima at a point near k = (0.25, 0.25, 0.03) (4 valleys), at X (2 valleys, with one spin, 0.07 eV lower), at Z (one valley, 0.11 eV lower), at Z (one valley, 0.13 eV lower) and further off at other points. Here k is in the reciprocal axes of the conventional cell. Valleys with a barrier of under 15 meV between them count as one. Where the coupling parts the spins, a valley that is named for a point may lie beside it. Where two bands cross, the interpolation can make the crossing look like a valley.", "The sums count the calculated bands' states within 1.2 eV of the band edges, with BoltzTraP2's limit on the Fermi function's argument (fd._FD_XMAX) set to 60. For the second set, our script finds the mean squared velocity at each energy in bins of 0.005 meV, on up to eight randomly shifted k-meshes.", "BoltzTraP2 interpolated the bands from 273 k-points that symmetry leaves distinct, and misses further points near the edges by about 1 meV. The crystal's lattice planes lie up to 8.6 Å apart, so each k-point near a band edge was put on a line of 12 across the zone, at right angles to those planes. As a check, the sums were repeated with lines of half as many, with other random shifts. That changes the given tables of Seebeck coefficients and conductivities by 5% or less, with a coefficient's size taken as at least 86 μV/K and at most 500.", "The highest power factor is sought among the dopings of 10¹⁷ to 10²¹ per cm³ that give the coefficient the carriers' own sign, and leave the Fermi level within 0.5 eV of the gap. At 600 and 900 K it is still rising at one of those limits."]}, "run_times": {"this_property": ["r²SCAN+SOC single point with band energies, 10 runs (26 atoms, 24 k-points): from 20 s (bands at 5 k-points) to 2.1 min (bands at 58 k-points) on 16 vCPUs, summing to 9.1 min.", "Gaussian-process model of a hybrid's correction to the bands, 3 runs: 2 to 3 s each on 4 vCPUs (AMD EPYC), summing to 7 s.", "HSE06+SOC single point with band energies, 3 runs (26 atoms, 12 k-points, light settings): from 5.0 min to 6.0 min (both of those: bands at 9 k-points) on 32 vCPUs (AMD EPYC), summing to 17 min.", "BoltzTraP2, band interpolation and Boltzmann transport, 2 runs (26 atoms, 50 bands): 69 s (273 irreducible k-points) and 78 s (150 irreducible k-points) on 4 vCPUs (Intel Xeon).", "BoltzTraP2, band interpolation and search for valleys (26 atoms, 50 bands, 105 irreducible k-points): 4 s on 4 vCPUs (Intel Xeon).", "Together these used 11 vCPU-hours."]}}